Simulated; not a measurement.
{"formula": "TiCuAu", "space_group": "I4mm", "property": "a calculation that gave no result", "of": {"calculation": "magnetocrystalline anisotropy", "settings": {"functional": "r2SCAN", "self-consistent": false}}, "method": {"name": "magnetocrystalline anisotropy, for the crystal as relaxed in r²SCAN", "program": "dft"}, "notes": ["The remaining notes are on the crystal's structure and ground state.", "r²SCAN can give a metal moments that are too large, or that the real one lacks, and can choose the wrong order."], "structure": {"cell": {"a": 3.29, "c": 8.341}, "sites": [["Ti", "2a", 0, 0, 0], ["Cu", "2a", 0, 0, 0.3389], ["Au", "2a", 0, 0, 0.6751]], "relaxed_in": "r²SCAN", "starting_structure": "a calculated one from the Alexandria database"}, "ground_state": {"method": "r²SCAN", "program": "dft", "energy_above_hull_meV_per_atom": 0, "magnetic_order": "antiferromagnetic"}, "notes_on_the_results": {"notes": ["The anisotropy is not settled, since the spins' response to spin–orbit coupling could not be solved."]}, "run_times": {"this_calculation": ["r²SCAN single point with force-theorem magnetic anisotropy, stopped by an error (6 atoms, 432 k-points, spin-polarised): 21 s on 16 vCPUs (AMD EPYC)."]}}